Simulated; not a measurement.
{"formula": "CsK4Ag3F12", "space_group": "Im-3", "property": "band gap", "method": {"name": "HSE06, without phonons or spin–orbit coupling", "program": "dft", "known_error": "In our tests HSE06 and r²SCAN disagreed on which magnets are half-metals, as on Co₂MnSi and Co₂FeSi, and we have no test of one spin's gap against measurement."}, "notes": ["HSE06 exaggerates a metal's splitting of the spins, and can make a half-metal of one that really has no such gap, or no moments.", "The calculation keeps the crystal's symmetry, so it could miss a gap that needs orbitals or charges to order, or atoms to pair.", "The remaining notes are on the crystal's structure and ground state.", "Without a U, r²SCAN can turn an insulating oxide or halide with moments into a metal.", "r²SCAN can give a metal moments that are too large, or that the real one lacks, and can choose the wrong order."], "caution": "The crystal's structure or ground state is in some doubt; see the notes after the results.", "structure": {"cell": {"a": 9.129}, "sites": [["Cs", "2a", 0, 0, 0], ["K", "8c", 0.25, 0.25, 0.25], ["Ag", "6b", 0, 0.5, 0.5], ["F", "24g", 0, 0.151, 0.338]], "relaxed_in": "r²SCAN", "starting_structure": "a calculated one from the Alexandria database"}, "values": {"band_gap_eV": 0.0, "gap_of_one_spin_eV": 4.27, "sizes_of_the_largest_moments_within_atomic_spheres_μB": {"Ag": 0.41}}, "ground_state": {"method": "r²SCAN", "program": "dft", "energy_above_hull_meV_per_atom": 48, "band_gap_eV": 0.0, "magnetic_order": "ferromagnetic", "kind_of_order_is_decided_in_this_method": false}, "notes_on_the_results": {"notes": ["It is a half-metal in HSE06: the minority spin has a gap of 4.27 eV, with the Fermi level about 2.2 eV above the gap's lower edge.", "In r²SCAN it is a half-metal too.", "The remaining notes are on the crystal's structure and ground state.", "The magnetic order is undecided, since the lowest states are too close to rank with confidence.", "The ground state's Fermi level lies less than 0.1 eV above a gap of about 1.6 eV, with 2 electrons between them for every 20 atoms, and less than 0.1 eV below a gap of about 0.9 eV, with 1 hole between them for every 20 atoms."]}, "run_times": {"this_property": ["HSE06 single point with band energies (20 atoms, 4×4×4 k-mesh, bands at 2 k-points, spin-polarised): 54 s on 16 vCPUs (AMD EPYC).", "HSE06 single point with band energies (20 atoms, 4×4×4 k-mesh, bands at 2 k-points, spin-polarised): 76 s on 32 vCPUs (Intel Xeon).", "PBEsol+U single point, 2 runs (20 atoms, 2×2×2 k-mesh, spin-polarised): 8 to 10 s each on 4 vCPUs.", "PBEsol+U search for the lowest filling of the orbitals (20 atoms, 2×2×2 k-mesh, spin-polarised, light settings): 31 s on 4 vCPUs (AMD EPYC).", "Together these used 58 vCPU-minutes."]}}